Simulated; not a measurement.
{"formula": "BaNi2Ga9", "space_group": "P6/mmm", "property": "relaxed structure and formation energy", "method": {"name": "r²SCAN", "program": "dft", "known_error": "On alloys and other crystals with few anions or none in our tests, it missed measured formation enthalpies by 0.05 eV per atom and volumes by 1.5% on average. Its competing phases and elements may have used any of our builds. Put on one zero, their energies agreed within 0.13 meV per atom in nine of ten, but about one magnetic run in fifty ended in another state."}, "notes": ["A learned potential took the relaxation's first steps, and DFT finished it. No distortion of lower symmetry was looked for, except any that an order of spins or orbitals brings, so the crystal may be unstable against one.", "The hull is built from a list of measured and predicted phases of these elements, in the same method. Most of those were relaxed by a learned potential and then loosely by DFT, which in a few left the potential's cell as it was.", "In our tests the cohesive energies of 22 transition metals missed by 0.4 eV per atom on average, and a compound carries its elements' errors in proportion.", "The states at the Fermi level are averaged over about 0.1 eV.", "A label such as Ga1 counts that element's sites, in the structure's order.", "The formation energy is relative to bcc Ba, ferromagnetic fcc Ni and α-Ga.", "Our list of phases has no other structure of this formula, so none was compared."], "values": {"formation_energy_eV_per_atom": -0.327, "energy_above_hull_meV_per_atom": 73, "cohesive_energy_eV_per_atom": 3.4, "band_gap_eV": 0.0, "states_at_fermi_level_per_eV_per_atom": 0.34, "unenhanced_sommerfeld_coefficient_mJ_per_K2_per_mol_of_atoms": 0.81, "density_g_per_cm3": 6.79, "volume_Å3_per_atom": 17.99, "magnetic_order": "none", "dimensions_of_bonding": 3, "is_polar": false, "nearest_neighbours_Å": {"Ni–Ga": 2.28, "Ba–Ga": 3.51}, "neighbours": {"Ba": "18 Ga (12 at 3.51 and 6 at 3.95 Å) and 2 Ba at 3.99 Å", "Ni": "9 Ga (3 at 2.28 and 6 at 2.61 Å)", "Ga1": "2 Ni at 2.28 Å (180° apart), 8 Ga at 2.86 Å and 2 Ba at 3.95 Å", "Ga2": "2 Ni at 2.61 Å, 8 Ga (4 at 2.86, 2 at 2.89 and 2 at 2.90 Å) and 2 Ba at 3.51 Å"}, "shortest_distances_of_other_pairs_Å": {"Ni–Ni": 3.99}, "lowest_mixture_of_other_formulas": [{"formula": "Ni3Ga7", "space_group": "R-3m", "share_of_atoms": 0.556, "formation_energy_eV_per_atom": -0.337, "structure_is_from": "our own calculations"}, {"formula": "BaGa4", "space_group": "I4/mmm", "share_of_atoms": 0.417, "formation_energy_eV_per_atom": -0.509, "structure_is_from": "the Materials Project"}, {"formula": "Ga", "share_of_atoms": 0.028}], "energy_above_that_mixture_meV_per_atom": 73}, "structure": {"cell": {"a": 7.902, "c": 3.992}, "sites": [["Ba", "1a", 0, 0, 0], ["Ni", "2c", "1/3", "2/3", 0], ["Ga", "3f", 0.5, 0, 0], ["Ga", "6m", 0.2109, 0.4218, 0.5]], "relaxed_in": "r²SCAN", "before_relaxation": {"source": "a calculated one from the Alexandria database", "space_group": "P6/mmm", "cell": {"a": 8.05, "c": 4.008}, "sites": [["Ba", "1a", 0, 0, 0], ["Ni", "2c", "1/3", "2/3", 0], ["Ga", "3f", 0.5, 0, 0], ["Ga", "6m", 0.2101, 0.4202, 0.5]]}}, "notes_on_the_results": {"notes": ["The relaxed crystal is itself among the listed phases, one built by analogy.", "No lower state came from starting with parallel or opposed spins."]}, "run_times": {"relaxation_and_ground_state": ["The learned potential PET-OMat, first guess at the structure, which DFT may not use (12 atoms): 11 s on 4 vCPUs (AMD EPYC).", "r²SCAN single point, 9 runs (12 atoms): from 7 s (225 k-points, light settings) to 27 s (225 k-points, spin-polarised, light settings) on 4 vCPUs (AMD EPYC), summing to 2.2 min.", "r²SCAN single point, 3 runs (24 atoms, spin-polarised, light settings): from 11 s (5×5×5 k-mesh) to 23 s (162 k-points) on 16 vCPUs (AMD EPYC), summing to 46 s.", "r²SCAN relaxation, 2 runs (12 atoms): 7 s (250 k-points, 5 steps) and 14 s (637 k-points, 4 steps) on 16 vCPUs (AMD EPYC).", "r²SCAN single point with band energies (12 atoms, 250 k-points, bands at 128 k-points): 17 s on 16 vCPUs (AMD EPYC).", "Together these used 32 vCPU-minutes."]}}